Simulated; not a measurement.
{"formula": "Fe2Co7Ni", "space_group": "C2/m", "property": "relaxed structure and formation energy", "method": {"name": "r²SCAN", "program": "dft", "known_error": "On magnetic metals in our tests, it missed measured formation enthalpies by 0.08 eV per atom and volumes by 2% on average. Its competing phases and elements may have used any of our builds. Put on one zero, their energies agreed within 0.13 meV per atom in nine of ten, but about one magnetic run in fifty ended in another state."}, "notes": ["A learned potential took the relaxation's first steps, and DFT finished it. No distortion of lower symmetry was looked for, except any that an order of spins or orbitals brings, so the crystal may be unstable against one.", "The hull is built from a list of measured and predicted phases of these elements, in the same method. Most of those were relaxed by a learned potential and then loosely by DFT, which in a few left the potential's cell as it was.", "In our tests the cohesive energies of 22 transition metals missed by 0.4 eV per atom on average, and a compound carries its elements' errors in proportion.", "The states at the Fermi level are averaged over about 0.1 eV.", "A label such as Co1 counts that element's sites, in the structure's order.", "The formation energy is relative to ferromagnetic bcc Fe, ferromagnetic fcc Co (lower in r²SCAN than its usual form) and ferromagnetic fcc Ni.", "Our list of phases has no other structure of this formula, so none was compared.", "r²SCAN puts the magnetic metals Cr, Fe and Co too low in energy beside many of their compounds, so one that has been made can seem unstable, most of all where that element is among its competing phases. In our tests, the formation energies of CoSb, Co₂P, Zr₂Co, HfCo₂, FeGe, FeSi and Cr₃Si lay about 0.1 to 0.2 eV per atom above measured ones, but those of Pt's alloys with Cr or Fe (CrPt₃, FePt, FePt₃ and Fe₃Pt) lay about as far below.", "r²SCAN can give a metal moments that are too large, or that the real one lacks, and can choose the wrong order."], "values": {"formation_energy_eV_per_atom": 0.009, "energy_above_hull_meV_per_atom": 106, "cohesive_energy_eV_per_atom": 4.7, "band_gap_eV": 0.0, "states_at_fermi_level_per_eV_per_atom": 0.84, "unenhanced_sommerfeld_coefficient_mJ_per_K2_per_mol_of_atoms": 1.97, "density_g_per_cm3": 8.8, "volume_Å3_per_atom": 11.0, "magnetic_order": "ferromagnetic", "kind_of_order_is_decided_in_this_method": true, "net_moment_μB_per_formula_unit": 19.15, "dimensions_of_bonding": 3, "is_polar": false, "nearest_neighbours_Å": {"Co–Ni": 2.43, "Co–Co": 2.44, "Fe–Co": 2.49}, "neighbours": {"Fe": "8 Co at 2.49 to 2.54 Å and 4 Fe (2 at 2.50 and 2 at 2.61 Å) [cuboctahedron]", "Co1": "10 Co (4 at 2.49, 2 at 2.50 and 4 at 2.53 Å) and 2 Fe at 2.49 Å [cuboctahedron]", "Co2": "9 Co at 2.44 to 2.61 Å, 1 Ni at 2.49 Å and 2 Fe at 2.51 Å [cuboctahedron]", "Co3": "7 Co at 2.46 to 2.53 Å, 2 Ni at 2.47 Å and 3 Fe (1 at 2.53 and 2 at 2.54 Å) [cuboctahedron]", "Co4": "2 Ni at 2.43 Å, 8 Co at 2.44 to 2.61 Å and 2 Fe at 2.50 Å [cuboctahedron]", "Ni": "10 Co (4 at 2.43, 4 at 2.47 and 2 at 2.49 Å) and 2 Ni at 2.50 Å [cuboctahedron]"}, "lowest_mixture_of_other_formulas": [{"formula": "Fe3Co4", "space_group": "I4/mmm", "share_of_atoms": 0.467, "formation_energy_eV_per_atom": -0.189, "structure_is_from": "Alexandria"}, {"formula": "Co3Ni", "space_group": "P6_3/mmc", "share_of_atoms": 0.4, "formation_energy_eV_per_atom": -0.021, "structure_is_from": "the Materials Project"}, {"formula": "Co", "share_of_atoms": 0.133}], "energy_above_that_mixture_meV_per_atom": 106}, "structure": {"cell": {"a": 13.071, "b": 2.495, "c": 7.012, "beta": 105.77}, "sites": [["Fe", "4i", 0.198, 0, 0.1083], ["Co", "2a", 0, 0, 0], ["Co", "4i", 0.1978, 0, 0.5902], ["Co", "4i", 0.3988, 0, 0.2052], ["Co", "4i", 0.4053, 0, 0.6967], ["Ni", "2c", 0, 0, 0.5]], "relaxed_in": "r²SCAN", "before_relaxation": {"source": "a calculated one from the Alexandria database", "space_group": "C2/m", "cell": {"a": 13.022, "b": 2.491, "c": 7.109, "beta": 105.88}, "sites": [["Fe", "4i", 0.1986, 0, 0.105], ["Co", "2a", 0, 0, 0], ["Co", "4i", 0.199, 0, 0.5943], ["Co", "4i", 0.3997, 0, 0.2018], ["Co", "4i", 0.402, 0, 0.6987], ["Ni", "2c", 0, 0, 0.5]]}}, "run_times": {"relaxation_and_ground_state": ["The learned potential PET-OMat, first guess at the structure, which DFT may not use (10 atoms): 12 s on 4 vCPUs (AMD EPYC).", "r²SCAN single point, 2 runs (10 atoms): 19 s (96 k-points, spin-polarised) and 35 s (375 k-points, light settings) on 4 vCPUs (Intel Xeon).", "r²SCAN single point, 49 runs (spin-polarised): from 13 s (10 atoms, 375 k-points, light settings) to 2.5 min (20 atoms, 180 k-points, light settings) on 16 vCPUs, summing to 36 min.", "r²SCAN relaxation, 4 runs (spin-polarised): from 44 s (10 atoms, 405 k-points, 6 steps) to 1.9 min (20 atoms, 192 k-points, 9 steps) on 16 vCPUs (Intel Xeon), summing to 5.2 min.", "r²SCAN single point (20 atoms, 180 k-points, spin-polarised, light settings): 16 min on 16 vCPUs (Intel Xeon).", "r²SCAN single point with band energies, 2 runs (10 atoms, 875 k-points, bands at 257 k-points, spin-polarised): 66 to 72 s each on 16 vCPUs (Intel Xeon).", "Together these used 16 vCPU-hours."]}}